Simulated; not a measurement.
{"formula": "Cs2SrV4O12", "space_group": "P4/mmm", "property": "elastic stiffness", "method": {"name": "r²SCAN, from the stresses under strains of about 1% with the atoms relaxed, at 0 K", "program": "dft", "known_error": "In our tests of r²SCAN on semiconductors and insulators without moments, the bulk modulus was typically 6% from the measured one (167 crystals), and the shear modulus 4%, mostly too high (57)."}, "notes": ["The constants are the independent ones, in Voigt's notation, with x along a and y in the plane of a and b.", "The first three moduli are a polycrystal's, as Hill's means of Reuss's and Voigt's bounds, and they give the sound speeds and the Debye temperature. The hydrostatic bulk modulus is a single crystal's, in the limit of zero pressure. The minimum conductivity is Cahill's estimate of what vibrations alone would carry in the same solid fully disordered, at high temperature, and isn't the crystal's.", "An elastically stable crystal can still have unstable vibrations.", "The remaining notes are on the crystal's structure and ground state.", "In a chromate or an alkali metal's vanadate, the gap in r²SCAN can be too wide, as four were by 15 to 23% in our tests."], "values": {"bulk_modulus_GPa": 52.9, "shear_modulus_GPa": 24.9, "young_modulus_GPa": 64.6, "poisson_ratio": 0.3, "elastically_stable": true, "elastic_constants_GPa": {"C11": 98.3, "C12": 33.3, "C13": 33.4, "C33": 81.4, "C44": 22.4, "C66": 21.9}, "density_g_per_cm3": 3.53, "hydrostatic_bulk_modulus_GPa": 52.7, "bulk_modulus_bounds_GPa": [52.7, 53.1], "shear_modulus_bounds_GPa": [24.6, 25.2], "universal_anisotropy_index": 0.13, "bulk_over_shear_modulus": 2.13, "young_moduli_along_x_y_z_GPa": [80.1, 80.1, 64.4], "linear_compressibilities_along_x_y_z_per_TPa": [5.66, 5.66, 7.64], "longitudinal_sound_speed_km_per_s": 4.94, "transverse_sound_speed_km_per_s": 2.65, "mean_sound_speed_km_per_s": 2.96, "debye_temperature_K": 333, "minimum_lattice_thermal_conductivity_W_per_m_K": 0.81}, "structure": {"cell": {"a": 7.922, "c": 5.612}, "sites": [["Cs", "2e", 0, 0.5, 0.5], ["Sr", "1b", 0, 0, 0.5], ["V", "4j", 0.2773, 0.2773, 0], ["O", "4n", 0.2371, 0.5, 0], ["O", "8r", 0.1938, 0.1938, 0.2402]], "relaxed_in": "r²SCAN", "starting_structure": "a measured one from the Crystallography Open Database"}, "ground_state": {"method": "r²SCAN", "program": "dft", "energy_above_hull_meV_per_atom": 0, "magnetic_order": "none"}, "run_times": {"this_property": ["r²SCAN relaxation in a fixed cell for the elastic constants, 5 runs (19 atoms, 48 k-points): from 8 s (2 steps) to 26 s (6 steps) on 16 vCPUs (AMD EPYC), summing to 83 s."]}}